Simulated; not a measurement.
{"material": "amorphous Sn₀.₆Al₀.₄O₁.₈ on GaN", "family": "amorphous insulators on GaN and silicon carbide", "design": {"channel": "GaN", "host": "Sn", "guest": "Al", "share": 0.4, "nitrogen": 0}, "what": "one periodic stack of amorphous Sn₀.₆Al₀.₄O₁.₈ and GaN(0001), with two interfaces", "formula": "Al18Ga120Sn27H18N120O90", "method": "Quenched from the melt with the learned potential PET-MAD, and partly relaxed in r²SCAN with the channel's inner planes held. The barriers use this stack's line-up, HSE06 edges for the channel, and dielectric-dependent PBE0 edges for the vibrating glass. The channel is two mirrored halves, whose backs are capped with hydrogen and face each other across a gap.", "check_against_measurements": {"summary": "Barriers for holes were compared with 18 photoemission values from three groups, mostly of simple oxides on GaN. A change of insulator within one group's values was 0.63 eV off, against 1.03 eV for predicting no change, but among the metal oxides alone it was hardly better than predicting no change. Barriers for electrons failed the same check (1.6 eV off, no better than no change), and oxynitrides, the interface's own dipole and the other properties are unchecked.", "properties": {"barrier for holes": {"bar": "missed, with an error in a change of 0.63 eV, where 0.5 was allowed and predicting no change gives 1.03", "least_change_taken_as_resolved": "0.65 eV"}}, "failed": {"barrier for electrons": "an error in a change of 1.63 eV, against a bar of 0.50 and 1.60 for predicting no change"}}, "known_limit": "Against 12 measured cases on GaN and SiC, ten of this method's conduction edges were within about 0.8 eV, as often high as low. MgO's was about 3 eV too low, and that of an oxide of Al and Ti 1.5 eV too high. So a change in the barrier for electrons between insulators was no better than predicting none.", "caveats": ["By our own rule, a cell is partly crystallised if its cations' strongest Bragg peak is over half a perfect crystal's. Glassy ones have 0.15 to 0.4 of it, and some lie between.", "The hybrid's gaps of these glasses can miss those of real films by about 2 eV either way. Silica's is 9.9 eV against a measured 8.9 (Afanas'ev and Stesmans, 2000), and MgO's barriers on GaN are 2.3 eV for holes and 0.1 for electrons, against a measured 1.2 and 2.8 (Supardan and colleagues, 2019)."], "quench_ps": 13.8, "partly_crystallised": false, "strongest_bragg_peak_of_the_cations": 0.218, "barriers_ev": {"electrons": -0.089, "holes": 0.895}, "r2scan_gap_at_one_k_point_ev": 2.011, "largest_force_left_ev_angstrom": 0.059, "structure_from_learned_potential": {"lattice_angstrom": [[9.567, 5.524, 0.0], [-9.567, 5.524, 0.0], [0.0, 0.0, 47.076]], "sites_fractional": [["Ga", 0.0016, 0.4995, 0.5921], ["Ga", 0.1686, 0.8329, 0.5962], ["Ga", 0.0011, 0.0004, 0.5958], ["Ga", 0.1727, 0.3371, 0.5957], ["Ga", 0.339, 0.6706, 0.5936], ["Ga", 0.333, 0.165, 0.5977], ["Ga", 0.5038, 0.5028, 0.5963], ["Ga", 0.6722, 0.8374, 0.5967], ["Ga", 0.5033, 0.0015, 0.5956], ["Ga", 0.6676, 0.3328, 0.5947], ["Ga", 0.8381, 0.6705, 0.5962], ["Ga", 0.8363, 0.1651, 0.5986], ["N", 0.17, 0.6683, 0.5812], ["N", 0.3352, 0.0009, 0.5828], ["N", 0.1701, 0.168, 0.583], ["N", 0.3396, 0.5039, 0.5815], ["N", 0.5059, 0.8374, 0.5822], ["N", 0.4988, 0.332, 0.5832], ["N", 0.6707, 0.6691, 0.5825], ["N", 0.8366, 0.0025, 0.5823], ["N", 0.6706, 0.1666, 0.5824], ["N", 0.8332, 0.5015, 0.582], ["N", 0.004, 0.8351, 0.5822], ["N", 0.0017, 0.3303, 0.5821], ["Ga", 0.1674, 0.6677, 0.5402], ["Ga", 0.3334, 0.0003, 0.5413], ["Ga", 0.1673, 0.1667, 0.5413], ["Ga", 0.3343, 0.5003, 0.5405], ["Ga", 0.5016, 0.8343, 0.5408], ["Ga", 0.4992, 0.3329, 0.5413], ["Ga", 0.6672, 0.6672, 0.5412], ["Ga", 0.8336, 0.0007, 0.5412], ["Ga", 0.6678, 0.1663, 0.5411], ["Ga", 0.8327, 0.5006, 0.5405], ["Ga", 0.0005, 0.8335, 0.541], ["Ga", 0.9997, 0.3313, 0.5409], ["N", 0.0, 0.5, 0.5272], ["N", 0.1667, 0.8333, 0.5272], ["N", 0.0, 0.0, 0.5272], ["N", 0.1667, 0.3333, 0.5272], ["N", 0.3333, 0.6667, 0.5272], ["N", 0.3333, 0.1667, 0.5272], ["N", 0.5, 0.5, 0.5272], ["N", 0.6667, 0.8333, 0.5272], ["N", 0.5, 0.0, 0.5272], ["N", 0.6667, 0.3333, 0.5272], ["N", 0.8333, 0.6667, 0.5272], ["N", 0.8333, 0.1667, 0.5272], ["Ga", 0.0, 0.5, 0.4857], ["Ga", 0.1667, 0.8333, 0.4857], ["Ga", 0.0, 0.0, 0.4857], ["Ga", 0.1667, 0.3333, 0.4857], ["Ga", 0.3333, 0.6667, 0.4857], ["Ga", 0.3333, 0.1667, 0.4857], ["Ga", 0.5, 0.5, 0.4857], ["Ga", 0.6667, 0.8333, 0.4857], ["Ga", 0.5, 0.0, 0.4857], ["Ga", 0.6667, 0.3333, 0.4857], ["Ga", 0.8333, 0.6667, 0.4857], ["Ga", 0.8333, 0.1667, 0.4857], ["N", 0.1667, 0.6667, 0.4721], ["N", 0.3333, 1.0, 0.4721], ["N", 0.1667, 0.1667, 0.4721], ["N", 0.3333, 0.5, 0.4721], ["N", 0.5, 0.8333, 0.4721], ["N", 0.5, 0.3333, 0.4721], ["N", 0.6667, 0.6667, 0.4721], ["N", 0.8333, 1.0, 0.4721], ["N", 0.6667, 0.1667, 0.4721], ["N", 0.8333, 0.5, 0.4721], ["N", 0.0, 0.8333, 0.4721], ["N", 1.0, 0.3333, 0.4721], ["Ga", 0.1667, 0.6667, 0.4305], ["Ga", 0.3333, 1.0, 0.4305], ["Ga", 0.1667, 0.1667, 0.4305], ["Ga", 0.3333, 0.5, 0.4305], ["Ga", 0.5, 0.8333, 0.4305], ["Ga", 0.5, 0.3333, 0.4305], ["Ga", 0.6667, 0.6667, 0.4305], ["Ga", 0.8333, 1.0, 0.4305], ["Ga", 0.6667, 0.1667, 0.4305], ["Ga", 0.8333, 0.5, 0.4305], ["Ga", 0.0, 0.8333, 0.4305], ["Ga", 1.0, 0.3333, 0.4305], ["N", 0.0, 0.5, 0.4169], ["N", 0.1667, 0.8333, 0.4169], ["N", 0.0, 0.0, 0.4169], ["N", 0.1667, 0.3333, 0.4169], ["N", 0.3333, 0.6667, 0.4169], ["N", 0.3333, 0.1667, 0.4169], ["N", 0.5, 0.5, 0.4169], ["N", 0.6667, 0.8333, 0.4169], ["N", 0.5, 0.0, 0.4169], ["N", 0.6667, 0.3333, 0.4169], ["N", 0.8333, 0.6667, 0.4169], ["N", 0.8333, 0.1667, 0.4169], ["Ga", 0.0, 0.5, 0.3753], ["Ga", 0.1667, 0.8333, 0.3753], ["Ga", 0.0, 0.0, 0.3753], ["Ga", 0.1667, 0.3333, 0.3753], ["Ga", 0.3333, 0.6667, 0.3753], ["Ga", 0.3333, 0.1667, 0.3753], ["Ga", 0.5, 0.5, 0.3753], ["Ga", 0.6667, 0.8333, 0.3753], ["Ga", 0.5, 0.0, 0.3753], ["Ga", 0.6667, 0.3333, 0.3753], ["Ga", 0.8333, 0.6667, 0.3753], ["Ga", 0.8333, 0.1667, 0.3753], ["N", 0.1667, 0.6667, 0.3617], ["N", 0.3333, 1.0, 0.3617], ["N", 0.1667, 0.1667, 0.3617], ["N", 0.3333, 0.5, 0.3617], ["N", 0.5, 0.8333, 0.3617], ["N", 0.5, 0.3333, 0.3617], ["N", 0.6667, 0.6667, 0.3617], ["N", 0.8333, 1.0, 0.3617], ["N", 0.6667, 0.1667, 0.3617], ["N", 0.8333, 0.5, 0.3617], ["N", 0.0, 0.8333, 0.3617], ["N", 1.0, 0.3333, 0.3617], ["H", 0.3333, 1.0, 0.3401], ["H", 0.1667, 0.1667, 0.3401], ["H", 0.3333, 0.5, 0.3401], ["H", 0.5, 0.8333, 0.3401], ["H", 0.6667, 0.6667, 0.3401], ["H", 0.6667, 0.1667, 0.3401], ["H", 0.8333, 0.5, 0.3401], ["H", 0.0, 0.8333, 0.3401], ["H", 1.0, 0.3333, 0.3401], ["Ga", 0.0012, 0.5017, 0.9992], ["Ga", 0.1664, 0.8377, 0.9973], ["Ga", 0.9997, 0.9987, 0.0005], ["Ga", 0.168, 0.3342, 0.0028], ["Ga", 0.334, 0.6686, 0.999], ["Ga", 0.3326, 0.1685, 0.9991], ["Ga", 0.5011, 0.5027, 0.0004], ["Ga", 0.6636, 0.835, 0.0018], ["Ga", 0.4959, 0.0027, 0.0001], ["Ga", 0.6701, 0.3364, 0.0002], ["Ga", 0.8357, 0.6671, 0.9986], ["Ga", 0.8374, 0.1729, 0.0013], ["N", 0.1664, 0.6707, 0.0121], ["N", 0.3306, 0.0023, 0.0134], ["N", 0.1662, 0.165, 0.014], ["N", 0.3342, 0.5033, 0.0143], ["N", 0.4971, 0.8367, 0.0141], ["N", 0.501, 0.3332, 0.0133], ["N", 0.67, 0.6697, 0.0131], ["N", 0.8341, 0.0028, 0.0138], ["N", 0.6661, 0.1666, 0.0133], ["N", 0.8354, 0.5018, 0.0136], ["N", 0.0002, 0.8331, 0.0134], ["N", 0.0026, 0.3382, 0.0146], ["Ga", 0.1667, 0.6677, 0.054], ["Ga", 0.3323, 0.9999, 0.0547], ["Ga", 0.1668, 0.1657, 0.0553], ["Ga", 0.334, 0.5013, 0.0553], ["Ga", 0.499, 0.8337, 0.0552], ["Ga", 0.5, 0.3329, 0.0548], ["Ga", 0.6678, 0.6668, 0.0548], ["Ga", 0.8339, 0.0005, 0.0552], ["Ga", 0.6662, 0.1664, 0.055], ["Ga", 0.834, 0.5005, 0.0549], ["Ga", 0.0004, 0.8329, 0.0546], ["Ga", 0.0003, 0.3345, 0.0556], ["N", 0.0, 0.5, 0.0688], ["N", 0.1667, 0.8333, 0.0688], ["N", 0.0, 0.0, 0.0688], ["N", 0.1667, 0.3333, 0.0688], ["N", 0.3333, 0.6667, 0.0688], ["N", 0.3333, 0.1667, 0.0688], ["N", 0.5, 0.5, 0.0688], ["N", 0.6667, 0.8333, 0.0688], ["N", 0.5, 0.0, 0.0688], ["N", 0.6667, 0.3333, 0.0688], ["N", 0.8333, 0.6667, 0.0688], ["N", 0.8333, 0.1667, 0.0688], ["Ga", 0.0, 0.5, 0.1103], ["Ga", 0.1667, 0.8333, 0.1103], ["Ga", 0.0, 0.0, 0.1103], ["Ga", 0.1667, 0.3333, 0.1103], ["Ga", 0.3333, 0.6667, 0.1103], ["Ga", 0.3333, 0.1667, 0.1103], ["Ga", 0.5, 0.5, 0.1103], ["Ga", 0.6667, 0.8333, 0.1103], ["Ga", 0.5, 0.0, 0.1103], ["Ga", 0.6667, 0.3333, 0.1103], ["Ga", 0.8333, 0.6667, 0.1103], ["Ga", 0.8333, 0.1667, 0.1103], ["N", 0.1667, 0.6667, 0.1239], ["N", 0.3333, 1.0, 0.1239], ["N", 0.1667, 0.1667, 0.1239], ["N", 0.3333, 0.5, 0.1239], ["N", 0.5, 0.8333, 0.1239], ["N", 0.5, 0.3333, 0.1239], ["N", 0.6667, 0.6667, 0.1239], ["N", 0.8333, 1.0, 0.1239], ["N", 0.6667, 0.1667, 0.1239], ["N", 0.8333, 0.5, 0.1239], ["N", 0.0, 0.8333, 0.1239], ["N", 1.0, 0.3333, 0.1239], ["Ga", 0.1667, 0.6667, 0.1655], ["Ga", 0.3333, 1.0, 0.1655], ["Ga", 0.1667, 0.1667, 0.1655], ["Ga", 0.3333, 0.5, 0.1655], ["Ga", 0.5, 0.8333, 0.1655], ["Ga", 0.5, 0.3333, 0.1655], ["Ga", 0.6667, 0.6667, 0.1655], ["Ga", 0.8333, 1.0, 0.1655], ["Ga", 0.6667, 0.1667, 0.1655], ["Ga", 0.8333, 0.5, 0.1655], ["Ga", 0.0, 0.8333, 0.1655], ["Ga", 1.0, 0.3333, 0.1655], ["N", 0.0, 0.5, 0.1791], ["N", 0.1667, 0.8333, 0.1791], ["N", 0.0, 0.0, 0.1791], ["N", 0.1667, 0.3333, 0.1791], ["N", 0.3333, 0.6667, 0.1791], ["N", 0.3333, 0.1667, 0.1791], ["N", 0.5, 0.5, 0.1791], ["N", 0.6667, 0.8333, 0.1791], ["N", 0.5, 0.0, 0.1791], ["N", 0.6667, 0.3333, 0.1791], ["N", 0.8333, 0.6667, 0.1791], ["N", 0.8333, 0.1667, 0.1791], ["Ga", 0.0, 0.5, 0.2207], ["Ga", 0.1667, 0.8333, 0.2207], ["Ga", 0.0, 0.0, 0.2207], ["Ga", 0.1667, 0.3333, 0.2207], ["Ga", 0.3333, 0.6667, 0.2207], ["Ga", 0.3333, 0.1667, 0.2207], ["Ga", 0.5, 0.5, 0.2207], ["Ga", 0.6667, 0.8333, 0.2207], ["Ga", 0.5, 0.0, 0.2207], ["Ga", 0.6667, 0.3333, 0.2207], ["Ga", 0.8333, 0.6667, 0.2207], ["Ga", 0.8333, 0.1667, 0.2207], ["N", 0.1667, 0.6667, 0.2343], ["N", 0.3333, 1.0, 0.2343], ["N", 0.1667, 0.1667, 0.2343], ["N", 0.3333, 0.5, 0.2343], ["N", 0.5, 0.8333, 0.2343], ["N", 0.5, 0.3333, 0.2343], ["N", 0.6667, 0.6667, 0.2343], ["N", 0.8333, 1.0, 0.2343], ["N", 0.6667, 0.1667, 0.2343], ["N", 0.8333, 0.5, 0.2343], ["N", 0.0, 0.8333, 0.2343], ["N", 1.0, 0.3333, 0.2343], ["H", 0.3333, 1.0, 0.2559], ["H", 0.1667, 0.1667, 0.2559], ["H", 0.3333, 0.5, 0.2559], ["H", 0.5, 0.8333, 0.2559], ["H", 0.6667, 0.6667, 0.2559], ["H", 0.6667, 0.1667, 0.2559], ["H", 0.8333, 0.5, 0.2559], ["H", 0.0, 0.8333, 0.2559], ["H", 1.0, 0.3333, 0.2559], ["O", 0.099, 0.5859, 0.7824], ["O", 0.4369, 0.7712, 0.6939], ["O", 0.4612, 0.6367, 0.7333], ["O", 0.9858, 0.1127, 0.6821], ["O", 0.3844, 0.997, 0.6852], ["O", 0.0007, 0.4958, 0.6312], ["Al", 0.5127, 0.3008, 0.8867], ["O", 0.4538, 0.1554, 0.9141], ["O", 0.9903, 0.9828, 0.8755], ["O", 0.1713, 0.9885, 0.9113], ["O", 0.4402, 0.5218, 0.8539], ["Sn", 0.0038, 0.2381, 0.8228], ["O", 0.4873, 0.9968, 0.6354], ["O", 0.3597, 0.8701, 0.9124], ["O", 0.1695, 0.4415, 0.8197], ["O", 0.9197, 0.959, 0.7796], ["O", 0.6388, 0.418, 0.8588], ["O", 0.651, 0.8611, 0.9633], ["O", 0.3264, 0.1728, 0.9589], ["Sn", 0.3203, 0.3843, 0.8237], ["O", 0.2509, 0.2602, 0.6848], ["Sn", 0.1335, 0.0773, 0.6652], ["O", 0.3682, 0.1996, 0.8637], ["O", 0.5373, 0.525, 0.6349], ["O", 0.1696, 0.8255, 0.6354], ["O", 0.2399, 0.5857, 0.8753], ["O", 0.378, 0.6236, 0.7884], ["O", 0.7074, 0.3507, 0.9072], ["O", 0.1712, 0.878, 0.9587], ["Sn", 0.8243, 0.0088, 0.9418], ["Al", 0.8261, 0.9956, 0.6613], ["O", 0.5999, 0.1909, 0.7362], ["Al", 0.3148, 0.6227, 0.7154], ["O", 0.2183, 0.0968, 0.78], ["Sn", 0.6569, 0.5747, 0.8317], ["Al", 0.44, 0.7912, 0.8037], ["O", 0.736, 0.9959, 0.7495], ["Al", 0.4968, 0.2555, 0.7235], ["O", 0.7181, 0.7524, 0.8573], ["O", 0.8671, 0.6612, 0.9601], ["Sn", 0.0095, 0.7092, 0.6635], ["Al", 0.0763, 0.9539, 0.7923], ["O", 0.9554, 0.4909, 0.8462], ["O", 0.0713, 0.9466, 0.829], ["Sn", 0.8643, 0.5068, 0.9317], ["O", 0.864, 0.1887, 0.962], ["Sn", 0.3506, 0.3532, 0.9405], ["O", 0.109, 0.9037, 0.6867], ["Sn", 0.4821, 0.8308, 0.9379], ["O", 0.4702, 0.0145, 0.96], ["Sn", 0.7436, 0.3324, 0.8391], ["O", 0.1621, 0.2066, 0.8356], ["Al", 0.2546, 0.9501, 0.7133], ["O", 0.5891, 0.6063, 0.6837], ["O", 0.7667, 0.4611, 0.8066], ["O", 0.8453, 0.6878, 0.6356], ["Sn", 0.7038, 0.1153, 0.7183], ["O", 0.9685, 0.9717, 0.9613], ["O", 0.5132, 0.3131, 0.6863], ["O", 0.3409, 0.6787, 0.9605], ["O", 0.3391, 0.8529, 0.7905], ["O", 0.8725, 0.025, 0.8327], ["Sn", 0.0994, 0.3061, 0.7056], ["O", 0.661, 0.6834, 0.7948], ["Al", 0.7287, 0.8497, 0.7757], ["O", 0.2882, 0.4992, 0.6859], ["Sn", 0.6394, 0.7777, 0.7087], ["Al", 0.3823, 0.5307, 0.8892], ["O", 0.2855, 0.3751, 0.7766], ["O", 0.8058, 0.8309, 0.6791], ["O", 0.1217, 0.1869, 0.7354], ["Sn", 0.9673, 0.6141, 0.8097], ["O", 0.6143, 0.1448, 0.8554], ["O", 0.985, 0.4368, 0.907], ["Sn", 0.0514, 0.3512, 0.9361], ["O", 0.9897, 0.2747, 0.8652], ["O", 0.8319, 0.1599, 0.6378], ["O", 0.2263, 0.8062, 0.7331], ["O", 0.3369, 0.6788, 0.6332], ["Al", 0.3104, 0.017, 0.9359], ["O", 0.0153, 0.3779, 0.6775], ["Al", 0.7016, 0.6972, 0.6532], ["O", 0.4629, 0.3683, 0.7444], ["Sn", 0.4963, 0.5441, 0.7682], ["O", 0.1727, 0.6721, 0.6768], ["O", 0.002, 0.4826, 0.9597], ["O", 0.9676, 0.1591, 0.9155], ["Sn", 0.5064, 0.1659, 0.6594], ["O", 0.8725, 0.7029, 0.8313], ["O", 0.991, 0.0028, 0.6347], ["Al", 0.1952, 0.7689, 0.7693], ["O", 0.6839, 0.2052, 0.6814], ["Al", 0.2801, 0.2251, 0.755], ["O", 0.8062, 0.8475, 0.9175], ["O", 0.2432, 0.4206, 0.9146], ["Al", 0.9008, 0.8748, 0.8442], ["O", 0.4709, 0.8356, 0.8429], ["O", 0.6556, 0.0222, 0.9243], ["O", 0.4614, 0.4164, 0.9039], ["Al", 0.1819, 0.4725, 0.7787], ["O", 0.6645, 0.3134, 0.6338], ["O", 0.9548, 0.6778, 0.9081], ["Sn", 0.3598, 0.832, 0.6616], ["O", 0.7391, 0.9847, 0.8775], ["O", 0.2045, 0.8543, 0.8581], ["O", 0.7138, 0.7498, 0.7445], ["Al", 0.0551, 0.4586, 0.8719], ["Al", 0.6847, 0.81, 0.8892], ["O", 0.696, 0.9734, 0.6907], ["O", 0.3303, 0.1577, 0.6385], ["Sn", 0.9419, 0.123, 0.7562], ["Sn", 0.9933, 0.8384, 0.9328], ["O", 0.5065, 0.7152, 0.9022], ["Sn", 0.4248, 0.4287, 0.6709], ["O", 0.1707, 0.3183, 0.9637], ["O", 0.5014, 0.43, 0.806], ["O", 0.209, 0.3703, 0.6337], ["Sn", 0.6247, 0.1819, 0.9336], ["O", 0.8062, 0.2104, 0.818], ["O", 0.6261, 0.9004, 0.7999], ["O", 0.1797, 0.4828, 0.736], ["O", 0.5001, 0.4998, 0.9623], ["O", 0.3197, 0.1184, 0.7272], ["Sn", 0.3274, 0.7952, 0.8731], ["Sn", 0.8398, 0.3493, 0.6583], ["Sn", 0.1903, 0.0274, 0.8654], ["O", 0.9087, 0.2356, 0.7257], ["O", 0.0167, 0.2854, 0.7811], ["O", 0.0526, 0.7871, 0.783], ["O", 0.6921, 0.842, 0.6354], ["Sn", 0.1721, 0.5107, 0.6527], ["Al", 0.9273, 0.1024, 0.8795], ["O", 0.7052, 0.341, 0.9615], ["Sn", 0.6756, 0.0148, 0.8375], ["O", 0.8637, 0.5261, 0.6773]]}, "structure_after_r2scan": {"lattice_angstrom": [[9.567, 5.524, 0.0], [-9.567, 5.524, 0.0], [0.0, 0.0, 47.076]], "sites_fractional": [["Ga", 0.0014, 0.4985, 0.5925], ["Ga", 0.1657, 0.832, 0.596], ["Ga", 0.9999, 0.9993, 0.5959], ["Ga", 0.1729, 0.3366, 0.5962], ["Ga", 0.339, 0.6703, 0.5943], ["Ga", 0.3324, 0.1637, 0.5979], ["Ga", 0.5031, 0.5015, 0.5957], ["Ga", 0.671, 0.836, 0.5964], ["Ga", 0.5018, 0.9994, 0.5962], ["Ga", 0.667, 0.3317, 0.5952], ["Ga", 0.8367, 0.669, 0.5959], ["Ga", 0.8355, 0.1641, 0.5988], ["N", 0.1698, 0.6675, 0.5816], ["N", 0.3346, 1.0, 0.5831], ["N", 0.1698, 0.1674, 0.5834], ["N", 0.3387, 0.5036, 0.5817], ["N", 0.5048, 0.8365, 0.5824], ["N", 0.4984, 0.3306, 0.5833], ["N", 0.6696, 0.6681, 0.5823], ["N", 0.8355, 0.0018, 0.5824], ["N", 0.6692, 0.165, 0.5829], ["N", 0.8329, 0.4999, 0.5822], ["N", 0.0016, 0.8344, 0.5819], ["N", 0.0018, 0.3294, 0.5825], ["Ga", 0.1675, 0.6675, 0.5404], ["Ga", 0.3336, 0.0004, 0.5414], ["Ga", 0.1674, 0.1668, 0.5414], ["Ga", 0.3341, 0.5003, 0.5406], ["Ga", 0.5013, 0.8343, 0.5408], ["Ga", 0.4992, 0.3326, 0.5413], ["Ga", 0.6672, 0.6672, 0.541], ["Ga", 0.8336, 0.0008, 0.5412], ["Ga", 0.6676, 0.166, 0.5413], ["Ga", 0.8326, 0.5003, 0.5406], ["Ga", 0.0001, 0.8336, 0.5408], ["Ga", 0.9998, 0.3312, 0.5411], ["N", 0.0, 0.5, 0.5272], ["N", 0.1667, 0.8333, 0.5272], ["N", 0.0, 0.0, 0.5272], ["N", 0.1667, 0.3333, 0.5272], ["N", 0.3333, 0.6667, 0.5272], ["N", 0.3333, 0.1667, 0.5272], ["N", 0.5, 0.5, 0.5272], ["N", 0.6667, 0.8333, 0.5272], ["N", 0.5, 0.0, 0.5272], ["N", 0.6667, 0.3333, 0.5272], ["N", 0.8333, 0.6667, 0.5272], ["N", 0.8333, 0.1667, 0.5272], ["Ga", 0.0, 0.5, 0.4857], ["Ga", 0.1667, 0.8333, 0.4857], ["Ga", 0.0, 0.0, 0.4857], ["Ga", 0.1667, 0.3333, 0.4857], ["Ga", 0.3333, 0.6667, 0.4857], ["Ga", 0.3333, 0.1667, 0.4857], ["Ga", 0.5, 0.5, 0.4857], ["Ga", 0.6667, 0.8333, 0.4857], ["Ga", 0.5, 0.0, 0.4857], ["Ga", 0.6667, 0.3333, 0.4857], ["Ga", 0.8333, 0.6667, 0.4857], ["Ga", 0.8333, 0.1667, 0.4857], ["N", 0.1667, 0.6667, 0.4721], ["N", 0.3333, 1.0, 0.4721], ["N", 0.1667, 0.1667, 0.4721], ["N", 0.3333, 0.5, 0.4721], ["N", 0.5, 0.8333, 0.4721], ["N", 0.5, 0.3333, 0.4721], ["N", 0.6667, 0.6667, 0.4721], ["N", 0.8333, 1.0, 0.4721], ["N", 0.6667, 0.1667, 0.4721], ["N", 0.8333, 0.5, 0.4721], ["N", 0.0, 0.8333, 0.4721], ["N", 1.0, 0.3333, 0.4721], ["Ga", 0.1667, 0.6667, 0.4305], ["Ga", 0.3333, 1.0, 0.4305], ["Ga", 0.1667, 0.1667, 0.4305], ["Ga", 0.3333, 0.5, 0.4305], ["Ga", 0.5, 0.8333, 0.4305], ["Ga", 0.5, 0.3333, 0.4305], ["Ga", 0.6667, 0.6667, 0.4305], ["Ga", 0.8333, 1.0, 0.4305], ["Ga", 0.6667, 0.1667, 0.4305], ["Ga", 0.8333, 0.5, 0.4305], ["Ga", 0.0, 0.8333, 0.4305], ["Ga", 1.0, 0.3333, 0.4305], ["N", 0.0, 0.5, 0.4169], ["N", 0.1667, 0.8333, 0.4169], ["N", 0.0, 0.0, 0.4169], ["N", 0.1667, 0.3333, 0.4169], ["N", 0.3333, 0.6667, 0.4169], ["N", 0.3333, 0.1667, 0.4169], ["N", 0.5, 0.5, 0.4169], ["N", 0.6667, 0.8333, 0.4169], ["N", 0.5, 0.0, 0.4169], ["N", 0.6667, 0.3333, 0.4169], ["N", 0.8333, 0.6667, 0.4169], ["N", 0.8333, 0.1667, 0.4169], ["Ga", 0.0, 0.5, 0.3753], ["Ga", 0.1667, 0.8333, 0.3753], ["Ga", 0.0, 0.0, 0.3753], ["Ga", 0.1667, 0.3333, 0.3753], ["Ga", 0.3333, 0.6667, 0.3753], ["Ga", 0.3333, 0.1667, 0.3753], ["Ga", 0.5, 0.5, 0.3753], ["Ga", 0.6667, 0.8333, 0.3753], ["Ga", 0.5, 0.0, 0.3753], ["Ga", 0.6667, 0.3333, 0.3753], ["Ga", 0.8333, 0.6667, 0.3753], ["Ga", 0.8333, 0.1667, 0.3753], ["N", 0.1667, 0.6667, 0.3617], ["N", 0.3333, 1.0, 0.3617], ["N", 0.1667, 0.1667, 0.3617], ["N", 0.3333, 0.5, 0.3617], ["N", 0.5, 0.8333, 0.3617], ["N", 0.5, 0.3333, 0.3617], ["N", 0.6667, 0.6667, 0.3617], ["N", 0.8333, 1.0, 0.3617], ["N", 0.6667, 0.1667, 0.3617], ["N", 0.8333, 0.5, 0.3617], ["N", 0.0, 0.8333, 0.3617], ["N", 1.0, 0.3333, 0.3617], ["H", 0.3333, 1.0, 0.3401], ["H", 0.1667, 0.1667, 0.3401], ["H", 0.3333, 0.5, 0.3401], ["H", 0.5, 0.8333, 0.3401], ["H", 0.6667, 0.6667, 0.3401], ["H", 0.6667, 0.1667, 0.3401], ["H", 0.8333, 0.5, 0.3401], ["H", 0.0, 0.8333, 0.3401], ["H", 1.0, 0.3333, 0.3401], ["Ga", 0.9989, 0.4994, 0.999], ["Ga", 0.1637, 0.8357, 0.9973], ["Ga", 0.9967, 0.996, 0.0003], ["Ga", 0.1657, 0.3324, 0.0027], ["Ga", 0.3311, 0.6665, 0.9994], ["Ga", 0.3302, 0.1663, 0.999], ["Ga", 0.4985, 0.5004, 0.0002], ["Ga", 0.6607, 0.8329, 0.002], ["Ga", 0.4932, 0.001, 0.0003], ["Ga", 0.6678, 0.334, 0.0003], ["Ga", 0.8335, 0.6645, 0.9987], ["Ga", 0.8358, 0.1707, 0.0014], ["N", 0.1636, 0.6687, 0.0121], ["N", 0.3282, 0.0005, 0.0134], ["N", 0.1638, 0.1629, 0.0138], ["N", 0.3322, 0.5015, 0.0143], ["N", 0.4946, 0.8352, 0.0142], ["N", 0.4989, 0.3312, 0.0132], ["N", 0.6677, 0.6676, 0.0129], ["N", 0.8319, 0.0006, 0.0139], ["N", 0.6645, 0.1645, 0.0132], ["N", 0.8333, 0.4994, 0.0136], ["N", 0.9979, 0.8311, 0.0134], ["N", 0.0007, 0.3363, 0.0146], ["Ga", 0.1661, 0.6674, 0.0541], ["Ga", 0.3319, 0.9998, 0.0547], ["Ga", 0.1665, 0.1656, 0.0552], ["Ga", 0.3337, 0.501, 0.0553], ["Ga", 0.4986, 0.8336, 0.0553], ["Ga", 0.4996, 0.3326, 0.0547], ["Ga", 0.6675, 0.6665, 0.0548], ["Ga", 0.8337, 0.0003, 0.0553], ["Ga", 0.666, 0.1661, 0.055], ["Ga", 0.8338, 0.5003, 0.0549], ["Ga", 0.0001, 0.8326, 0.0546], ["Ga", 0.0002, 0.3345, 0.0556], ["N", 0.0, 0.5, 0.0688], ["N", 0.1667, 0.8333, 0.0688], ["N", 0.0, 0.0, 0.0688], ["N", 0.1667, 0.3333, 0.0688], ["N", 0.3333, 0.6667, 0.0688], ["N", 0.3333, 0.1667, 0.0688], ["N", 0.5, 0.5, 0.0688], ["N", 0.6667, 0.8333, 0.0688], ["N", 0.5, 0.0, 0.0688], ["N", 0.6667, 0.3333, 0.0688], ["N", 0.8333, 0.6667, 0.0688], ["N", 0.8333, 0.1667, 0.0688], ["Ga", 0.0, 0.5, 0.1103], ["Ga", 0.1667, 0.8333, 0.1103], ["Ga", 0.0, 0.0, 0.1103], ["Ga", 0.1667, 0.3333, 0.1103], ["Ga", 0.3333, 0.6667, 0.1103], ["Ga", 0.3333, 0.1667, 0.1103], ["Ga", 0.5, 0.5, 0.1103], ["Ga", 0.6667, 0.8333, 0.1103], ["Ga", 0.5, 0.0, 0.1103], ["Ga", 0.6667, 0.3333, 0.1103], ["Ga", 0.8333, 0.6667, 0.1103], ["Ga", 0.8333, 0.1667, 0.1103], ["N", 0.1667, 0.6667, 0.1239], ["N", 0.3333, 1.0, 0.1239], ["N", 0.1667, 0.1667, 0.1239], ["N", 0.3333, 0.5, 0.1239], ["N", 0.5, 0.8333, 0.1239], ["N", 0.5, 0.3333, 0.1239], ["N", 0.6667, 0.6667, 0.1239], ["N", 0.8333, 1.0, 0.1239], ["N", 0.6667, 0.1667, 0.1239], ["N", 0.8333, 0.5, 0.1239], ["N", 0.0, 0.8333, 0.1239], ["N", 1.0, 0.3333, 0.1239], ["Ga", 0.1667, 0.6667, 0.1655], ["Ga", 0.3333, 1.0, 0.1655], ["Ga", 0.1667, 0.1667, 0.1655], ["Ga", 0.3333, 0.5, 0.1655], ["Ga", 0.5, 0.8333, 0.1655], ["Ga", 0.5, 0.3333, 0.1655], ["Ga", 0.6667, 0.6667, 0.1655], ["Ga", 0.8333, 1.0, 0.1655], ["Ga", 0.6667, 0.1667, 0.1655], ["Ga", 0.8333, 0.5, 0.1655], ["Ga", 0.0, 0.8333, 0.1655], ["Ga", 1.0, 0.3333, 0.1655], ["N", 0.0, 0.5, 0.1791], ["N", 0.1667, 0.8333, 0.1791], ["N", 0.0, 0.0, 0.1791], ["N", 0.1667, 0.3333, 0.1791], ["N", 0.3333, 0.6667, 0.1791], ["N", 0.3333, 0.1667, 0.1791], ["N", 0.5, 0.5, 0.1791], ["N", 0.6667, 0.8333, 0.1791], ["N", 0.5, 0.0, 0.1791], ["N", 0.6667, 0.3333, 0.1791], ["N", 0.8333, 0.6667, 0.1791], ["N", 0.8333, 0.1667, 0.1791], ["Ga", 0.0, 0.5, 0.2207], ["Ga", 0.1667, 0.8333, 0.2207], ["Ga", 0.0, 0.0, 0.2207], ["Ga", 0.1667, 0.3333, 0.2207], ["Ga", 0.3333, 0.6667, 0.2207], ["Ga", 0.3333, 0.1667, 0.2207], ["Ga", 0.5, 0.5, 0.2207], ["Ga", 0.6667, 0.8333, 0.2207], ["Ga", 0.5, 0.0, 0.2207], ["Ga", 0.6667, 0.3333, 0.2207], ["Ga", 0.8333, 0.6667, 0.2207], ["Ga", 0.8333, 0.1667, 0.2207], ["N", 0.1667, 0.6667, 0.2343], ["N", 0.3333, 1.0, 0.2343], ["N", 0.1667, 0.1667, 0.2343], ["N", 0.3333, 0.5, 0.2343], ["N", 0.5, 0.8333, 0.2343], ["N", 0.5, 0.3333, 0.2343], ["N", 0.6667, 0.6667, 0.2343], ["N", 0.8333, 1.0, 0.2343], ["N", 0.6667, 0.1667, 0.2343], ["N", 0.8333, 0.5, 0.2343], ["N", 0.0, 0.8333, 0.2343], ["N", 1.0, 0.3333, 0.2343], ["H", 0.3333, 1.0, 0.2559], ["H", 0.1667, 0.1667, 0.2559], ["H", 0.3333, 0.5, 0.2559], ["H", 0.5, 0.8333, 0.2559], ["H", 0.6667, 0.6667, 0.2559], ["H", 0.6667, 0.1667, 0.2559], ["H", 0.8333, 0.5, 0.2559], ["H", 0.0, 0.8333, 0.2559], ["H", 1.0, 0.3333, 0.2559], ["O", 0.0908, 0.5718, 0.7836], ["O", 0.443, 0.7654, 0.6982], ["O", 0.4789, 0.6252, 0.7358], ["O", 0.9836, 0.1066, 0.6827], ["O", 0.3871, 0.9919, 0.6867], ["O", 0.0031, 0.4933, 0.6317], ["Al", 0.5036, 0.2963, 0.8863], ["O", 0.4441, 0.1483, 0.9129], ["O", 0.9744, 0.9636, 0.8767], ["O", 0.1632, 0.9839, 0.9113], ["O", 0.4286, 0.5104, 0.8542], ["Sn", 0.9882, 0.2215, 0.8231], ["O", 0.4878, 0.9927, 0.6365], ["O", 0.3498, 0.864, 0.9132], ["O", 0.161, 0.4201, 0.8219], ["O", 0.9086, 0.9557, 0.783], ["O", 0.6288, 0.4061, 0.8581], ["O", 0.6444, 0.8586, 0.9637], ["O", 0.3227, 0.1686, 0.9587], ["Sn", 0.3068, 0.3521, 0.8273], ["O", 0.2473, 0.2568, 0.6854], ["Sn", 0.132, 0.0731, 0.6655], ["O", 0.3538, 0.2023, 0.8628], ["O", 0.5363, 0.5217, 0.6345], ["O", 0.1591, 0.8292, 0.6346], ["O", 0.2269, 0.5761, 0.8757], ["O", 0.3628, 0.606, 0.7891], ["O", 0.6977, 0.3474, 0.9072], ["O", 0.1644, 0.8731, 0.9586], ["Sn", 0.8168, 0.0019, 0.9417], ["Al", 0.8267, 0.9938, 0.6609], ["O", 0.5906, 0.1841, 0.7362], ["Al", 0.3308, 0.6054, 0.7177], ["O", 0.2076, 0.0773, 0.7813], ["Sn", 0.6396, 0.5641, 0.8325], ["Al", 0.4261, 0.7737, 0.8048], ["O", 0.7201, 0.0019, 0.7531], ["Al", 0.4849, 0.2451, 0.7237], ["O", 0.704, 0.7391, 0.8581], ["O", 0.8629, 0.6551, 0.96], ["Sn", 0.0106, 0.7085, 0.6626], ["Al", 0.0611, 0.9378, 0.7932], ["O", 0.9417, 0.4763, 0.8454], ["O", 0.0551, 0.9248, 0.8298], ["Sn", 0.8589, 0.5004, 0.9316], ["O", 0.864, 0.1833, 0.9621], ["Sn", 0.3441, 0.3477, 0.9404], ["O", 0.1079, 0.9004, 0.6868], ["Sn", 0.4751, 0.8289, 0.9386], ["O", 0.463, 0.0109, 0.96], ["Sn", 0.7288, 0.3166, 0.8375], ["O", 0.1388, 0.1794, 0.837], ["Al", 0.2477, 0.9406, 0.7136], ["O", 0.5871, 0.6027, 0.6832], ["O", 0.7551, 0.4399, 0.8042], ["O", 0.8408, 0.6811, 0.6353], ["Sn", 0.697, 0.1099, 0.719], ["O", 0.9609, 0.965, 0.9613], ["O", 0.5065, 0.307, 0.6869], ["O", 0.3353, 0.676, 0.9609], ["O", 0.3274, 0.8372, 0.7914], ["O", 0.859, 0.0124, 0.8358], ["Sn", 0.0942, 0.2957, 0.7065], ["O", 0.6482, 0.6639, 0.7919], ["Al", 0.7185, 0.84, 0.7757], ["O", 0.2948, 0.4992, 0.686], ["Sn", 0.6498, 0.7761, 0.7082], ["Al", 0.3708, 0.5235, 0.8893], ["O", 0.2709, 0.3517, 0.7794], ["O", 0.8069, 0.8276, 0.6779], ["O", 0.1095, 0.1726, 0.7367], ["Sn", 0.9502, 0.5962, 0.8087], ["O", 0.5994, 0.1318, 0.8548], ["O", 0.9741, 0.4256, 0.9067], ["Sn", 0.0414, 0.3398, 0.9358], ["O", 0.9739, 0.2607, 0.8652], ["O", 0.8331, 0.1594, 0.6383], ["O", 0.2147, 0.8004, 0.7343], ["O", 0.3435, 0.68, 0.6342], ["Al", 0.3022, 0.0101, 0.9355], ["O", 0.0192, 0.3771, 0.6784], ["Al", 0.6992, 0.6933, 0.6523], ["O", 0.448, 0.3499, 0.7462], ["Sn", 0.4737, 0.5156, 0.771], ["O", 0.1793, 0.678, 0.6758], ["O", 0.9959, 0.4756, 0.9595], ["O", 0.9582, 0.1475, 0.9148], ["Sn", 0.507, 0.1627, 0.6599], ["O", 0.8523, 0.6843, 0.8306], ["O", 0.9895, 0.0049, 0.6348], ["Al", 0.1843, 0.7562, 0.7699], ["O", 0.6848, 0.2049, 0.6821], ["Al", 0.2659, 0.2042, 0.756], ["O", 0.7928, 0.835, 0.9183], ["O", 0.2319, 0.4079, 0.9138], ["Al", 0.8867, 0.8575, 0.8451], ["O", 0.4566, 0.8214, 0.8438], ["O", 0.649, 0.0202, 0.9249], ["O", 0.4556, 0.4127, 0.904], ["Al", 0.1733, 0.4573, 0.7813], ["O", 0.6651, 0.3112, 0.6344], ["O", 0.9479, 0.6711, 0.9078], ["Sn", 0.3759, 0.8295, 0.6645], ["O", 0.7216, 0.9706, 0.8787], ["O", 0.2025, 0.8551, 0.859], ["O", 0.7534, 0.7912, 0.7421], ["Al", 0.0422, 0.4453, 0.8714], ["Al", 0.6715, 0.7977, 0.8901], ["O", 0.6963, 0.9712, 0.691], ["O", 0.3317, 0.1581, 0.6391], ["Sn", 0.9285, 0.1112, 0.7566], ["Sn", 0.9851, 0.8317, 0.9325], ["O", 0.4932, 0.7067, 0.9027], ["Sn", 0.4214, 0.4232, 0.6697], ["O", 0.1672, 0.3169, 0.9637], ["O", 0.4891, 0.4114, 0.8082], ["O", 0.2139, 0.3729, 0.6343], ["Sn", 0.6148, 0.1778, 0.9331], ["O", 0.7906, 0.1911, 0.8177], ["O", 0.6132, 0.8776, 0.8017], ["O", 0.1878, 0.4703, 0.7369], ["O", 0.4928, 0.4947, 0.9622], ["O", 0.3084, 0.1076, 0.7273], ["Sn", 0.3156, 0.7855, 0.8742], ["Sn", 0.8423, 0.3474, 0.6588], ["Sn", 0.177, 0.0207, 0.8654], ["O", 0.9034, 0.229, 0.7259], ["O", 0.0061, 0.2744, 0.7818], ["O", 0.0382, 0.7708, 0.7834], ["O", 0.6886, 0.8394, 0.6352], ["Sn", 0.1754, 0.5124, 0.6536], ["Al", 0.9118, 0.086, 0.8787], ["O", 0.6988, 0.3349, 0.9614], ["Sn", 0.6604, 0.999, 0.8382], ["O", 0.8711, 0.5262, 0.6778]]}, "definitions": "The barrier for holes is the channel's valence edge less the insulator's, and that for electrons is the insulator's conduction edge less the channel's. By our own rule, the glass's valence edge passes over one filled level for every 20 anions, which in oxides usually puts it 0.2 to 0.7 eV under the highest, and with nitrogen can put it further. Its conduction edge passes over up to as many empty levels that are spread over fewer than ten atoms.", "run_times": ["r²SCAN and HSE06 on the channel's crystal (4 atoms): 11 s on 16 vCPUs (Intel Xeon).", "melt, quench and vibrations of the glass with PET-MAD, 6 runs (112 atoms): 1,920 to 2,768 s each on 4 vCPUs (AMD EPYC).", "r²SCAN relaxation of the glass in the DFT code, 6 runs (112 atoms): 139 to 294 s each on 16 vCPUs (AMD EPYC, Intel Xeon).", "levels of the glass in the DFT code, once with HSE06 and twice with dielectric-dependent PBE0, 6 runs (112 atoms): 239 to 422 s each on 16 vCPUs (AMD EPYC, Intel Xeon).", "melt and quench of the insulator on the channel with PET-MAD, 10 runs (303 atoms): 1,075 to 1,761 s each on 16 vCPUs (AMD EPYC).", "r²SCAN relaxation of the stack in the DFT code, 10 runs (393 atoms): 393 to 1,209 s each on 16 vCPUs (Intel Xeon)."]}